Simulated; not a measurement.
{"material": "amorphous SiO₂/largely crystalline HfO₂ with an oxide layer of B, at 10.9×10¹⁴ cations/cm²", "family": "thinner and thicker dipole layers between amorphous silica and largely crystalline hafnia", "design": {"dopant": "B", "codopant": null, "share": 50, "cations": 12}, "added_cations_1e14_per_cm2": {"B": 10.88}, "method": "Learned potentials made this structure. NEP89 quenched the two films, and PET-MAD relaxed them, and then, with every mass set to 25 u, melted the middle of the stack at 5000 K, held it at 3200 K for 4.5 ps, cooled it to 1400 K in 9 ps and then to 100 K, and relaxed it. r²SCAN at 500 eV (PAW, Γ point, dipole correction) then relaxed it for up to 12 steps, towards 0.12 eV/Å. Atoms tagged 0 stayed where the potentials put them, and those tagged 2 moved as one body. The undoped stacks' and crystalline oxides' values were calculated beforehand in the DFT code, with the same PAW files. A threshold shift is the vacuum step of a blank, which is the same stack with a layer of HfO₂, less this stack's. The blank's layer has as many cations as this one. What HSE06 adds to the blank is taken from a blank with eight. No cell was tested for whether bonds still join the silica to the hafnia.", "check_against_measurements": "At this dose the method failed its check. With La, Al and Y, mean shifts from the blank were 0.37 V off, where predicting no shift gives 0.29, though the three came out in the measured order. From the stack with no layer, which wasn't the check's zero, they were 0.20 V off. The measured values were interpolated or scaled from other doses, and the other elements and quantities are unchecked at this one. No measured shift was compared for B.", "limits": "There is no silicon channel, gate metal or fixed charge, and the layer was put at the interface by hand. The potentials have no explicit long-range electrostatics. PET-MAD's energies favour large dipoles more than r²SCAN's do, so it probably exaggerates differences between layers. The slab's free faces can set its gap. The melt's height is fixed by an assumed volume for each oxide, which the added thickness mostly repeats.", "note": "This is one small glass. Its step scatters from glass to glass by 0.6 to 1.2 V, depending on the layer, so only the mean of many is a prediction. A state's shares are as the DFT code divides it among the atoms, and another division would give other shares.", "zero_of_the_shifts": "The blank only adds HfO₂ to HfO₂, which should shift nothing, yet its vacuum step lies 0.41 ± 0.05 V from that of the stack with no layer, for an unknown cause. So the zero of these shifts is unsure by about that much, and those from the blank were mostly more negative than the measured ones. This layer's mean shift is negative from the blank and positive from the stack with no layer, so the calculation doesn't show which way it moves a threshold.", "threshold_shift_of_all_cells_V": {"mean": -0.184, "standard_error": 0.105, "cells": 127, "mean_from_the_stack_with_no_layer": 0.22}, "r2SCAN": {"vacuum_step_hafnia_less_silica_eV": -2.415, "slab_gap_eV": 3.977, "highest_filled_state_shares": {"Si": 0.02, "O": 0.96, "Hf": 0.01, "B": 0.02}, "lowest_empty_state_shares": {"Si": 0.0, "O": 0.39, "Hf": 0.61, "B": 0.01}, "threshold_shift_V": 0.422, "largest_force_left_eV_per_angstrom": 0.073, "dopants": {"B": {"effective_coordination_number": 3.09, "oxygen_bond_angstrom": 1.385, "share_of_its_oxygens_on_Si": 0.24, "share_of_its_oxygens_on_Hf": 0.55}}, "Si_O_Si_bridges": 41, "oxygens_on_one_Si": 14, "O_O_bonds": 0}, "structure_from_the_learned_potentials": {"cell_angstrom": [10.5, 10.5, 30.0], "elements": "Si Si Si O O Si O Si O O O O O Si O Si O Si O O O Si O O Si O O O O O Si Si Si O Si Si O Si O O O O Si O Si O O O O O Si Si O O O Si Si O O O Si O O Si O O O O O O O O O O Hf O Hf Hf Hf O O Hf O O O O O O Hf Hf O Hf Hf O O Hf Hf O O Hf Hf Hf O O O Hf O Hf O Hf Hf O O O O O Hf O O Hf O O O O O O O O O O Hf O O O O O Hf O O Hf O O O Hf O O B B B B B B O O B O B B O O B B O O O O O O O O O B O O", "tags": "011111111000010101011101111100100011001111100111110000000001000010010111211122221121122112212122121221212111221211121122111121211211222121222221111111111111111111111111111111", "positions_angstrom": [[6.223, 4.49, 6.648], [6.092, 4.539, 9.741], [8.276, 2.549, 10.765], [2.661, 2.567, 10.795], [8.07, 4.738, 13.474], [0.93, 5.796, 11.078], [0.691, 5.046, 9.653], [9.395, 5.683, 13.497], [8.819, 7.205, 13.427], [4.187, 0.811, 5.997], [7.568, 8.087, 6.099], [6.368, 3.982, 8.176], [7.666, 4.291, 5.9], [2.455, 7.298, 17.366], [9.73, 7.758, 7.58], [2.696, 2.009, 12.366], [4.166, 2.169, 8.192], [4.412, 0.685, 14.423], [9.373, 4.705, 7.834], [8.59, 2.728, 12.338], [1.225, 1.434, 12.691], [0.39, 0.042, 12.937], [4.89, 8.663, 6.452], [10.365, 5.374, 12.221], [4.09, 9.365, 11.111], [6.403, 6.092, 10.231], [4.458, 8.007, 10.263], [6.716, 9.078, 10.619], [3.679, 10.112, 8.291], [10.27, 10.38, 7.308], [7.268, 10.265, 9.589], [9.988, 9.17, 8.322], [6.169, 7.696, 6.908], [6.127, 0.39, 8.473], [6.024, 7.675, 10.041], [3.328, 4.025, 11.266], [9.416, 6.224, 5.551], [9.2, 7.764, 6.045], [9.54, 3.032, 9.903], [2.458, 5.381, 11.378], [0.452, 1.192, 15.47], [10.136, 5.403, 14.894], [1.085, 8.93, 10.597], [8.571, 9.499, 8.999], [10.389, 3.931, 8.847], [2.496, 9.452, 11.112], [7.807, 1.04, 10.425], [7.04, 3.567, 10.571], [0.809, 7.383, 10.914], [1.116, 9.49, 13.926], [9.216, 4.729, 6.204], [3.746, 9.859, 6.671], [6.428, 7.874, 8.532], [5.076, 3.48, 6.042], [2.205, 9.547, 6.13], [0.645, 10.102, 5.974], [0.906, 2.618, 6.305], [0.977, 9.071, 8.942], [0.717, 1.18, 5.503], [4.581, 4.299, 10.29], [3.995, 2.358, 6.571], [5.842, 6.102, 6.61], [2.51, 2.918, 6.179], [4.596, 0.791, 8.954], [4.554, 0.355, 10.522], [0.59, 2.769, 7.925], [10.373, 3.712, 5.628], [0.048, 9.851, 11.482], [10.183, 8.895, 5.279], [6.517, 2.942, 13.453], [3.707, 0.916, 12.98], [3.361, 3.47, 12.834], [9.868, 4.689, 22.898], [6.895, 3.303, 18.813], [8.171, 10.148, 19.059], [2.827, 2.053, 19.005], [1.119, 0.554, 23.191], [6.368, 8.462, 24.288], [2.864, 3.216, 24.291], [6.368, 9.936, 22.899], [3.478, 7.081, 18.592], [9.854, 2.353, 20.732], [6.368, 1.964, 22.706], [1.015, 0.874, 20.914], [4.824, 3.46, 20.918], [4.616, 1.919, 24.664], [1.118, 1.924, 24.664], [4.863, 0.758, 20.951], [6.48, 2.473, 20.651], [9.868, 3.218, 24.291], [2.869, 9.939, 22.905], [9.805, 7.609, 20.491], [6.365, 3.214, 24.29], [8.197, 6.218, 21.08], [1.118, 7.172, 24.664], [9.871, 8.467, 24.292], [1.786, 9.528, 15.792], [2.868, 1.966, 22.705], [0.701, 2.871, 17.195], [4.618, 0.552, 23.19], [4.616, 5.801, 23.184], [6.247, 7.348, 20.598], [6.371, 7.212, 22.702], [4.628, 6.144, 21.129], [8.114, 1.919, 24.662], [1.42, 9.983, 19.4], [3.555, 10.322, 19.17], [2.998, 2.862, 20.796], [8.119, 7.169, 24.657], [1.117, 5.806, 23.188], [8.073, 5.06, 19.314], [1.114, 4.366, 24.717], [8.223, 3.585, 20.901], [0.047, 4.022, 19.289], [1.039, 3.507, 21.283], [4.616, 4.36, 24.712], [10.158, 6.022, 16.766], [0.81, 5.904, 20.92], [9.874, 1.968, 22.707], [2.869, 8.465, 24.29], [1.468, 8.297, 20.494], [3.335, 0.139, 15.488], [5.968, 10.264, 19.066], [8.133, 0.973, 20.816], [8.116, 4.362, 24.713], [6.553, 6.2, 19.035], [9.87, 9.939, 22.904], [8.769, 4.553, 17.366], [1.56, 8.629, 17.784], [6.367, 4.686, 22.898], [2.87, 6.739, 20.423], [9.525, 6.573, 18.826], [4.619, 7.167, 24.657], [2.867, 7.216, 22.704], [9.879, 7.218, 22.705], [9.957, 7.91, 16.177], [8.117, 5.801, 23.186], [7.846, 8.622, 20.315], [2.865, 4.688, 22.902], [8.118, 0.551, 23.191], [4.62, 9.609, 24.715], [8.117, 9.611, 24.716], [1.12, 9.614, 24.721], [7.648, 2.936, 16.887], [5.686, 10.165, 14.298], [9.596, 1.974, 18.686], [8.756, 8.57, 16.249], [9.669, 1.291, 14.86], [5.702, 9.14, 13.395], [1.104, 4.602, 20.339], [10.469, 2.994, 18.323], [4.792, 10.083, 20.069], [7.104, 0.996, 17.531], [9.53, 0.558, 13.72], [5.908, 2.972, 14.672], [9.992, 9.518, 19.574], [3.678, 1.107, 18.605], [7.843, 7.997, 13.962], [7.894, 8.579, 15.195], [4.749, 1.369, 17.795], [0.809, 1.56, 16.743], [7.733, 3.48, 13.104], [1.274, 0.514, 17.465], [4.62, 9.014, 12.579], [2.465, 4.702, 19.905], [8.738, 2.022, 15.482], [2.871, 7.838, 15.899], [8.383, 9.192, 17.385], [6.701, 8.221, 13.246], [4.803, 8.786, 20.572], [6.381, 3.742, 15.7], [5.896, 0.687, 18.025], [1.525, 5.972, 17.256], [4.917, 2.101, 14.986]]}, "structure_after_r2SCAN": {"cell_angstrom": [10.5, 10.5, 30.0], "elements": "Si Si Si O O Si O Si O O O O O Si O Si O Si O O O Si O O Si O O O O O Si Si Si O Si Si O Si O O O O Si O Si O O O O O Si Si O O O Si Si O O O Si O O Si O O O O O O O O O O Hf O Hf Hf Hf O O Hf O O O O O O Hf Hf O Hf Hf O O Hf Hf O O Hf Hf Hf O O O Hf O Hf O Hf Hf O O O O O Hf O O Hf O O O O O O O O O O Hf O O O O O Hf O O Hf O O O Hf O O B B B B B B O O B O B B O O B B O O O O O O O O O B O O", "tags": "011111111000010101011101111100100011001111100111110000000001000010010111211122221121122112212122121221212111221211121122111121211211222121222221111111111111111111111111111111", "positions_angstrom": [[6.223, 4.49, 6.648], [6.156, 4.543, 9.743], [8.311, 2.539, 10.773], [2.749, 2.585, 10.802], [8.338, 4.639, 13.649], [0.989, 5.806, 11.043], [0.706, 5.045, 9.639], [9.597, 5.659, 13.547], [8.936, 7.145, 13.478], [4.187, 0.811, 5.997], [7.568, 8.087, 6.099], [6.368, 3.982, 8.176], [7.666, 4.291, 5.9], [2.928, 7.271, 17.323], [9.73, 7.758, 7.58], [2.825, 2.055, 12.377], [4.166, 2.169, 8.192], [4.594, 0.772, 14.409], [9.373, 4.705, 7.834], [8.694, 2.693, 12.334], [1.384, 1.434, 12.744], [0.582, 0.018, 12.958], [4.89, 8.663, 6.452], [10.48, 5.356, 12.222], [4.18, 9.353, 11.148], [6.495, 6.091, 10.234], [4.522, 7.969, 10.332], [6.752, 9.076, 10.624], [3.679, 10.112, 8.291], [10.27, 10.38, 7.308], [7.274, 10.274, 9.583], [9.988, 9.17, 8.322], [6.169, 7.696, 6.908], [6.127, 0.39, 8.473], [6.081, 7.663, 10.048], [3.392, 4.061, 11.253], [9.416, 6.224, 5.551], [9.2, 7.764, 6.045], [9.562, 3.025, 9.903], [2.526, 5.414, 11.314], [0.681, 1.007, 15.608], [10.457, 5.475, 14.897], [1.153, 8.931, 10.588], [8.571, 9.499, 8.999], [10.389, 3.931, 8.847], [2.579, 9.398, 11.136], [7.815, 1.044, 10.427], [7.091, 3.576, 10.594], [0.844, 7.389, 10.902], [1.363, 9.464, 13.903], [9.216, 4.729, 6.204], [3.746, 9.859, 6.671], [6.428, 7.874, 8.532], [5.076, 3.48, 6.042], [2.205, 9.547, 6.13], [0.645, 10.102, 5.974], [0.906, 2.618, 6.305], [0.977, 9.071, 8.942], [0.717, 1.18, 5.503], [4.646, 4.325, 10.289], [3.995, 2.358, 6.571], [5.842, 6.102, 6.61], [2.51, 2.918, 6.179], [4.596, 0.791, 8.954], [4.585, 0.344, 10.523], [0.59, 2.769, 7.925], [10.373, 3.712, 5.628], [0.161, 9.865, 11.515], [10.183, 8.895, 5.279], [6.695, 2.943, 13.556], [3.889, 1.006, 12.971], [3.43, 3.54, 12.83], [10.486, 4.716, 22.922], [7.429, 3.368, 18.868], [8.785, 10.19, 19.102], [3.461, 2.063, 18.972], [1.737, 0.581, 23.216], [6.986, 8.489, 24.312], [3.482, 3.243, 24.315], [6.986, 9.963, 22.923], [3.981, 7.044, 18.529], [10.47, 2.386, 20.765], [6.986, 1.991, 22.73], [1.646, 0.9, 20.923], [5.421, 3.427, 20.983], [5.234, 1.946, 24.688], [1.736, 1.951, 24.688], [5.398, 0.746, 20.991], [7.08, 2.454, 20.665], [10.486, 3.245, 24.315], [3.487, 9.966, 22.929], [10.402, 7.618, 20.506], [6.983, 3.242, 24.314], [8.808, 6.232, 21.108], [1.736, 7.199, 24.688], [10.489, 8.494, 24.317], [2.058, 9.452, 15.761], [3.486, 1.993, 22.729], [1.185, 2.81, 17.171], [5.236, 0.579, 23.214], [5.234, 5.828, 23.208], [6.854, 7.383, 20.627], [6.989, 7.24, 22.726], [5.235, 6.169, 21.144], [8.732, 1.946, 24.686], [2.009, 9.968, 19.397], [4.146, 10.318, 19.154], [3.599, 2.836, 20.787], [8.737, 7.196, 24.681], [1.735, 5.832, 23.212], [8.649, 5.078, 19.35], [1.732, 4.393, 24.741], [8.81, 3.587, 20.936], [0.638, 3.997, 19.291], [1.651, 3.526, 21.31], [5.234, 4.387, 24.736], [10.607, 6.09, 16.75], [1.421, 5.909, 20.918], [10.492, 1.995, 22.731], [3.487, 8.492, 24.315], [2.082, 8.297, 20.505], [3.546, 0.137, 15.448], [6.57, 10.32, 19.143], [8.736, 0.982, 20.886], [8.734, 4.389, 24.737], [7.154, 6.244, 19.068], [10.488, 9.966, 22.928], [9.247, 4.608, 17.369], [2.035, 8.578, 17.815], [6.985, 4.713, 22.923], [3.485, 6.744, 20.395], [10.092, 6.598, 18.842], [5.237, 7.194, 24.681], [3.485, 7.243, 22.728], [10.497, 7.245, 22.729], [10.389, 7.997, 16.127], [8.735, 5.828, 23.21], [8.45, 8.644, 20.346], [3.483, 4.715, 22.926], [8.736, 0.578, 23.215], [5.238, 9.636, 24.74], [8.735, 9.638, 24.74], [1.738, 9.641, 24.745], [8.056, 3.033, 16.899], [5.9, 10.296, 14.258], [10.169, 1.942, 18.752], [9.139, 8.583, 16.263], [9.955, 1.263, 14.926], [5.884, 9.218, 13.414], [1.728, 4.607, 20.355], [11.027, 2.961, 18.338], [5.361, 10.092, 20.079], [7.721, 1.072, 17.631], [9.756, 0.524, 13.806], [6.097, 2.986, 14.779], [10.584, 9.53, 19.621], [4.266, 1.089, 18.55], [8.017, 7.977, 14.049], [8.163, 8.502, 15.314], [5.342, 1.308, 17.73], [1.216, 1.476, 16.786], [7.927, 3.431, 13.19], [1.773, 0.481, 17.513], [4.784, 9.064, 12.613], [3.081, 4.69, 19.911], [9.106, 2.139, 15.477], [3.242, 7.829, 15.838], [8.864, 9.216, 17.424], [6.882, 8.284, 13.352], [5.374, 8.78, 20.552], [6.625, 3.692, 15.832], [6.505, 0.703, 18.068], [1.972, 5.958, 17.21], [5.032, 2.189, 15.035]]}, "run_times": ["melt and quench of 2 cells with the learned potential PET-MAD, 64 runs (174 atoms): 2,327 to 4,877 s each on 4 vCPUs (AMD EPYC, Intel Xeon).", "r²SCAN relaxation, 128 runs (174 atoms): 106 to 581 s each on 16 vCPUs (AMD EPYC, Intel Xeon).", "HSE06 single point, 4 runs (174 atoms): 406 to 969 s each on 16 vCPUs (AMD EPYC, Intel Xeon)."]}